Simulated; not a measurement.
{"formula": "C18H12O14Yb2", "space_group": "P-1", "property": "electric field gradients and quadrupole couplings", "method": {"name": "r²SCAN+rVV10", "program": "dft", "known_error": "In our tests on 74 crystals, none a known magnet or with a U, 83 quadrupole couplings lay typically 10% from the measured ones, but small ones can be far off, and in four salts with nearly degenerate d orbitals Fe's Mössbauer splittings were mostly 1.6 to 3 times too large."}, "notes": ["The gradients are for atoms at rest. Vzz is the tensor's principal value of largest size. A coupling is the size of eQVzz/h, for the isotope's tabulated quadrupole moment Q (Stone, IAEA, INDC(NDS)-0833, 2021). A site's number counts its element's sites in the structure's order.", "Spin–orbit coupling is left out, which can move the gradients at and beside Yb. In our tests it moved some heavy elements' by next to nothing, and Bi's in Bi₂Se₃ by over half.", "The gradients are those of the magnetic state, whose order, uneven filling of the orbitals or slight distortion can give a site a gradient or an asymmetry that the structure's symmetry forbids. Where it makes a site's atoms differ, the largest is given. An NQR line leaves out the hyperfine field of that order, which would split it.", "Our tests had no ²H. Where water or a CH₃, NH₃ or NH₄ group turns, a measured coupling is an average, and can be far smaller.", "The remaining notes are on the crystal's structure and ground state.", "r²SCAN binds trivalent Yb too weakly, by about 0.6 eV for each Yb atom beyond its usual error, and divalent YbCl₂ by 0.4, in our tests against measurement. It also puts Yb's filled 4f levels too high, which narrows the gap of a compound of divalent Yb or closes it.", "Beside the open 4f shell of trivalent Ce, Eu or Yb, the gap in r²SCAN+rVV10 usually opens at the 4f levels, and was 4 to 8 times too narrow in our tests on five oxides.", "r²SCAN+rVV10 can choose the wrong magnetic order, or give one to a crystal that really has none."], "caution": "Some of these results are doubtful; see the notes after them.", "structure": {"cell": {"a": 6.992, "b": 7.47, "c": 10.1, "alpha": 74.52, "beta": 71.4, "gamma": 87.8}, "sites": [["Yb", "2i", 0.1882, 0.2837, 0.4862], ["H", "2i", 0.2306, 0.4157, 0.146], ["H", "2i", 0.1847, 0.8027, 0.093], ["H", "2i", 0.3399, 0.3925, 0.8936], ["H", "2i", 0.2793, 0.6625, 0.3357], ["H", "2i", 0.433, 0.8049, 0.8537], ["H", "2i", 0.496, 0.5868, 0.3352], ["C", "2i", 0.0621, 0.4892, 0.8571], ["C", "2i", 0.1229, 0.4646, 0.7087], ["C", "2i", 0.1298, 0.451, 0.0822], ["C", "2i", 0.1913, 0.4394, 0.9403], ["C", "2i", 0.2132, 0.9911, 0.2793], ["C", "2i", 0.3238, 0.8877, 0.052], ["C", "2i", 0.3608, 0.9981, 0.1339], ["C", "2i", 0.4182, 0.9296, 0.5593], ["C", "2i", 0.4622, 0.8889, 0.9184], ["O", "2i", 0.0267, 0.5343, 0.6217], ["O", "2i", 0.1138, 0.8378, 0.3508], ["O", "2i", 0.1986, 0.1324, 0.325], ["O", "2i", 0.2494, 0.9914, 0.6091], ["O", "2i", 0.2652, 0.3583, 0.672], ["O", "2i", 0.3608, 0.5525, 0.3372], ["O", "2i", 0.4699, 0.7656, 0.5955]], "relaxed_in": "r²SCAN+rVV10", "starting_structure": "a measured one from the Crystallography Open Database"}, "values": {"sites": {"Yb": {"Vzz_1e21_V_per_m2": null}, "H1": {"Vzz_1e21_V_per_m2": 2.87, "asymmetry": 0.07, "isotope": "2H", "quadrupole_coupling_size_MHz": 0.198, "highest_NQR_line_MHz": 0.152}, "H2": {"Vzz_1e21_V_per_m2": 2.9, "asymmetry": 0.05, "isotope": "2H", "quadrupole_coupling_size_MHz": 0.2, "highest_NQR_line_MHz": 0.153}, "H3": {"Vzz_1e21_V_per_m2": 2.85, "asymmetry": 0.06, "isotope": "2H", "quadrupole_coupling_size_MHz": 0.197, "highest_NQR_line_MHz": 0.151}, "H4": {"Vzz_1e21_V_per_m2": 3.35, "asymmetry": 0.14, "isotope": "2H", "quadrupole_coupling_size_MHz": 0.231, "highest_NQR_line_MHz": 0.181}, "H5": {"Vzz_1e21_V_per_m2": 2.79, "asymmetry": 0.05, "isotope": "2H", "quadrupole_coupling_size_MHz": 0.193, "highest_NQR_line_MHz": 0.147}, "H6": {"Vzz_1e21_V_per_m2": 3.35, "asymmetry": 0.12, "isotope": "2H", "quadrupole_coupling_size_MHz": 0.231, "highest_NQR_line_MHz": 0.18}, "C1": {"Vzz_1e21_V_per_m2": 2.45, "asymmetry": 0.63}, "C2": {"Vzz_1e21_V_per_m2": 3.93, "asymmetry": 0.49}, "C3": {"Vzz_1e21_V_per_m2": 3.43, "asymmetry": 0.14}, "C4": {"Vzz_1e21_V_per_m2": 3.34, "asymmetry": 0.11}, "C5": {"Vzz_1e21_V_per_m2": 3.81, "asymmetry": 0.51}, "C6": {"Vzz_1e21_V_per_m2": 3.26, "asymmetry": 0.1}, "C7": {"Vzz_1e21_V_per_m2": 2.54, "asymmetry": 0.51}, "C8": {"Vzz_1e21_V_per_m2": 3.76, "asymmetry": 0.25}, "C9": {"Vzz_1e21_V_per_m2": 3.32, "asymmetry": 0.11}, "O1": {"Vzz_1e21_V_per_m2": -11.7, "asymmetry": 0.83, "Vzz_axis": "at 89° to its shortest bond (to C)", "isotope": "17O", "quadrupole_coupling_size_MHz": 7.24, "highest_NQR_line_MHz": 1.97}, "O2": {"Vzz_1e21_V_per_m2": -12.2, "asymmetry": 0.78, "Vzz_axis": "at 89° to its shortest bond (to C)", "isotope": "17O", "quadrupole_coupling_size_MHz": 7.54, "highest_NQR_line_MHz": 2.07}, "O3": {"Vzz_1e21_V_per_m2": -13.3, "asymmetry": 0.6, "Vzz_axis": "at 88° to its shortest bond (to C)", "isotope": "17O", "quadrupole_coupling_size_MHz": 8.25, "highest_NQR_line_MHz": 2.33}, "O4": {"Vzz_1e21_V_per_m2": -12.1, "asymmetry": 0.45, "Vzz_axis": "at 85° to its shortest bond (to C)", "isotope": "17O", "quadrupole_coupling_size_MHz": 7.49, "highest_NQR_line_MHz": 2.17}, "O5": {"Vzz_1e21_V_per_m2": -11.6, "asymmetry": 0.7, "Vzz_axis": "at 86° to its shortest bond (to C)", "isotope": "17O", "quadrupole_coupling_size_MHz": 7.19, "highest_NQR_line_MHz": 2.0}, "O6": {"Vzz_1e21_V_per_m2": -12.6, "asymmetry": 0.78, "Vzz_axis": "at 86° to the line to its nearest atom, an H", "isotope": "17O", "quadrupole_coupling_size_MHz": 7.81, "highest_NQR_line_MHz": 2.14}, "O7": {"Vzz_1e21_V_per_m2": -12.0, "asymmetry": 0.52, "Vzz_axis": "at 85° to its shortest bond (to C)", "isotope": "17O", "quadrupole_coupling_size_MHz": 7.45, "highest_NQR_line_MHz": 2.13}}}, "ground_state": {"method": "r²SCAN+rVV10", "program": "dft", "energy_above_hull_meV_per_atom": 132, "magnetic_order": "antiferromagnetic", "kind_of_order_is_decided_in_this_method": false}, "notes_on_the_results": {"notes": ["In 10²¹ V/m², Vzz comes out as −5.48 (asymmetry 0.51) at Yb. That isn't given as a value, since the f shell may be partly filled, and this calculation can't be relied on for which of its orbitals are filled.", "By Löwdin's projections, O2's p orbital along the axis of Vzz holds 1.81 electrons, and the two across it 1.52 each on average; O3's p orbital along the axis of Vzz holds 1.81 electrons, and the two across it 1.50 each on average; O6's p orbital along the axis of Vzz holds 1.90 electrons, and the two across it 1.57 each on average. These counts move charge from anions to cations, so they compare only between sites with like neighbours, and to about 0.03 electron. In our tests such counts followed large changes of a gradient, but not always those of about 10%.", "Where the asymmetry is near 1, Vzz's sign and axis say little.", "The remaining notes are on the crystal's structure and ground state.", "The magnetic order is undecided, since the lowest states are too close to rank with confidence.", "The gap depends on the order: in r²SCAN+rVV10 and on the same k-points, another state, with a net moment of 1.0 μB per formula unit, has a gap that is 0.06 eV narrower."]}, "run_times": {"this_property": ["r²SCAN+rVV10 single point with electric field gradients (46 atoms, 100 k-points, spin-polarised): 8.5 min on 16 vCPUs (AMD EPYC).", "r²SCAN+rVV10 single point (46 atoms, 100 k-points, spin-polarised): 8.1 min on 16 vCPUs (AMD EPYC).", "Together these used 4.4 vCPU-hours."]}}